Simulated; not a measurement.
{"formula": "ZnSeO3", "space_group": "P2_1/c", "property": "electric field gradients and quadrupole couplings", "method": {"name": "r²SCAN", "program": "dft", "known_error": "In our tests on 74 crystals, 83 quadrupole couplings of various elements lay typically 10% from the measured ones, and within 25% four times in five, though small ones can be far off."}, "notes": ["The gradients are for atoms at rest. Vzz is the tensor's principal value of largest size. A coupling is the size of eQVzz/h, for the isotope's tabulated quadrupole moment Q (Stone, IAEA, INDC(NDS)-0833, 2021). A site's number counts its element's sites in the structure's order.", "The remaining notes are on the crystal's structure and ground state.", "The gap in r²SCAN is typically 20 to 30% too narrow, by our tests."], "caution": "The crystal's structure or ground state is in some doubt; see the notes after the results.", "values": {"sites": {"Zn": {"Vzz_1e21_V_per_m2": -2.69, "asymmetry": 0.33, "Vzz_axis": "at 13° to its shortest bond (to O)", "isotope": "67Zn", "quadrupole_coupling_size_MHz": 7.95, "highest_NQR_line_MHz": 2.34}, "Se": {"Vzz_1e21_V_per_m2": -35.0, "asymmetry": 0.14}, "O1": {"Vzz_1e21_V_per_m2": 13.9, "asymmetry": 0.42, "isotope": "17O", "quadrupole_coupling_size_MHz": 8.59, "highest_NQR_line_MHz": 2.49}, "O2": {"Vzz_1e21_V_per_m2": 14.1, "asymmetry": 0.27, "isotope": "17O", "quadrupole_coupling_size_MHz": 8.72, "highest_NQR_line_MHz": 2.58}, "O3": {"Vzz_1e21_V_per_m2": 13.4, "asymmetry": 0.33, "isotope": "17O", "quadrupole_coupling_size_MHz": 8.3, "highest_NQR_line_MHz": 2.44}}}, "structure": {"cell": {"a": 5.157, "b": 9.843, "c": 5.875, "beta": 107.19}, "sites": [["Zn", "4e", 0.2222, 0.1845, 0.3388], ["Se", "4e", 0.2943, 0.604, 0.6379], ["O", "4e", 0.0128, 0.7031, 0.5219], ["O", "4e", 0.2048, 0.5139, 0.8459], ["O", "4e", 0.4809, 0.2195, 0.6885]], "relaxed_in": "r²SCAN", "starting_structure": "a guess, made by putting other elements into another crystal's structure, and relaxing or resizing it with learned potentials"}, "ground_state": {"method": "r²SCAN", "program": "dft", "energy_above_hull_meV_per_atom": 17, "magnetic_order": "none"}, "notes_on_the_results": {"notes": ["The remaining notes are on the crystal's structure and ground state.", "The crystal's relaxation moved far from the starting structure.", "The crystal lies 17 meV per atom above another structure of this formula, a measured one (COD 9017370) in space group Pbca."]}, "run_times": {"this_property": ["r²SCAN single point with electric field gradients (20 atoms, 144 k-points): 9 s on 16 vCPUs (AMD EPYC)."]}}